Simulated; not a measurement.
{"series": "Core levels after adsorption of Sn(NMe2)4 on hydroxylated HfO₂", "what_changes": "its form and face", "about": "These values are gathered from the members' own records, and the series may have further members that aren't given here. A pair of members is compared in the methods that have both. The methods disagree on it if two put it in opposite orders, each by more than any stated margin, and it's otherwise too close to tell if one is within that margin. Signs are counted likewise. A percentage is null where the mean size is within the margin. Agreement between methods doesn't show that they're right.", "quantities": [{"quantity": "Sn 3d5/2 binding energy from the clean face's vacuum level, in eV", "methods_and_checks": ["Plane-wave PAW DFT in VASP 6.6.1, as the difference of total energies with and without a core hole, corrected on a surface for the hole's periodic images. Each functional takes the same structure, which r²SCAN+rVV10 in our DFT code relaxed, mostly from a learned potential's proposal. Each element's binding energies are tied to one measured line, so the functionals' agreement on their size shows little, and it's their changes between members that test them. The runs have a frozen core, and on our test molecules r²SCAN's 2p shifts of Al, Si, P and S were on average 6 to 7% larger than all-electron PySCF's, by up to 0.6 eV, and some metals' were off by as large a share or more. A small shift whose initial- and final-state parts nearly cancel can be off by a larger one. A member with unlike atoms of an element gives the sort that its note names. Unless the quantity names an element, that atom can be of another element from one member to the next, as the one that binds comes first. Outside metals each face has its own zero, its vacuum level, so a change of binding energy between faces includes that of their potentials, and spectra wouldn't show it as it stands. Members can differ in their site and coverage, and their own records have the known errors."], "members": [{"member": "hydroxylated monoclinic HfO₂(-111), with 2.3 terminal OH and 2.3 bridging OH per nm²", "note": "3d5/2 of Sn in Sn(NMe2)4, bonded to 4 N, and to O of the surface; its sort is unchecked against measurements", "r²SCAN": 491.24, "HSE06": 491.38, "PBEsol": 491.0}, {"member": "amorphous HfO₂ with 6.7 OH per nm²", "note": "3d5/2 of Sn in Sn(NMe2)4, bonded to 4 N, and to O of the surface; its sort is unchecked against measurements", "r²SCAN": 491.07, "HSE06": 491.23, "PBEsol": 490.84}], "agreement": {"margin": 0.1, "all methods": {"on_each_member's_sign": {"agree": 2, "disagree": 0}, "on_each_pair's_order": {"agree": 1, "disagree": 0}}, "HSE06 against r²SCAN": {"on_each_member's_sign": {"agree": 2, "disagree": 0}, "on_each_pair's_order": {"agree": 1, "disagree": 0}, "mean_difference": 0.15, "mean_absolute_difference_as_percent_of_the_mean_size": 0.0, "mean_absolute_difference_in_changes_between_members_as_percent_of_their_mean_size": 11.8}, "PBEsol against r²SCAN": {"on_each_member's_sign": {"agree": 2, "disagree": 0}, "on_each_pair's_order": {"agree": 1, "disagree": 0}, "mean_difference": -0.235, "mean_absolute_difference_as_percent_of_the_mean_size": 0.0, "mean_absolute_difference_in_changes_between_members_as_percent_of_their_mean_size": 5.9}}}, {"quantity": "shift from free Sn(NMe2)4's Sn bonded to 4 N, in eV", "methods_and_checks": ["Plane-wave PAW DFT in VASP 6.6.1, as the difference of total energies with and without a core hole, corrected on a surface for the hole's periodic images. Each functional takes the same structure, which r²SCAN+rVV10 in our DFT code relaxed, mostly from a learned potential's proposal. Each element's binding energies are tied to one measured line, so the functionals' agreement on their size shows little, and it's their changes between members that test them. The runs have a frozen core, and on our test molecules r²SCAN's 2p shifts of Al, Si, P and S were on average 6 to 7% larger than all-electron PySCF's, by up to 0.6 eV, and some metals' were off by as large a share or more. A small shift whose initial- and final-state parts nearly cancel can be off by a larger one. A member with unlike atoms of an element gives the sort that its note names. Unless the quantity names an element, that atom can be of another element from one member to the next, as the one that binds comes first. Outside metals each face has its own zero, its vacuum level, so a change of binding energy between faces includes that of their potentials, and spectra wouldn't show it as it stands. Members can differ in their site and coverage, and their own records have the known errors."], "members": [{"member": "hydroxylated monoclinic HfO₂(-111), with 2.3 terminal OH and 2.3 bridging OH per nm²", "note": "3d5/2 of Sn in Sn(NMe2)4, bonded to 4 N, and to O of the surface; counted from free Sn(NMe2)4's Sn bonded to 4 N; its sort is unchecked against measurements", "r²SCAN": -0.23, "HSE06": -0.2, "PBEsol": -0.33}, {"member": "amorphous HfO₂ with 6.7 OH per nm²", "note": "3d5/2 of Sn in Sn(NMe2)4, bonded to 4 N, and to O of the surface; counted from free Sn(NMe2)4's Sn bonded to 4 N; its sort is unchecked against measurements", "r²SCAN": -0.41, "HSE06": -0.35, "PBEsol": -0.49}], "agreement": {"margin": 0.1, "all methods": {"on_each_member's_sign": {"agree": 2, "disagree": 0}, "on_each_pair's_order": {"agree": 1, "disagree": 0}}, "HSE06 against r²SCAN": {"on_each_member's_sign": {"agree": 2, "disagree": 0}, "on_each_pair's_order": {"agree": 1, "disagree": 0}, "mean_difference": 0.045, "mean_absolute_difference_as_percent_of_the_mean_size": 14.1, "mean_absolute_difference_in_changes_between_members_as_percent_of_their_mean_size": 16.7}, "PBEsol against r²SCAN": {"on_each_member's_sign": {"agree": 2, "disagree": 0}, "on_each_pair's_order": {"agree": 1, "disagree": 0}, "mean_difference": -0.09, "mean_absolute_difference_as_percent_of_the_mean_size": 28.1, "mean_absolute_difference_in_changes_between_members_as_percent_of_their_mean_size": 11.1}}}, {"quantity": "N 1s binding energy from the clean face's vacuum level, in eV", "methods_and_checks": ["Plane-wave PAW DFT in VASP 6.6.1, as the difference of total energies with and without a core hole, corrected on a surface for the hole's periodic images. Each functional takes the same structure, which r²SCAN+rVV10 in our DFT code relaxed, mostly from a learned potential's proposal. Each element's binding energies are tied to one measured line, so the functionals' agreement on their size shows little, and it's their changes between members that test them. The runs have a frozen core, and on our test molecules r²SCAN's 2p shifts of Al, Si, P and S were on average 6 to 7% larger than all-electron PySCF's, by up to 0.6 eV, and some metals' were off by as large a share or more. A small shift whose initial- and final-state parts nearly cancel can be off by a larger one. A member with unlike atoms of an element gives the sort that its note names. Unless the quantity names an element, that atom can be of another element from one member to the next, as the one that binds comes first. Outside metals each face has its own zero, its vacuum level, so a change of binding energy between faces includes that of their potentials, and spectra wouldn't show it as it stands. Members can differ in their site and coverage, and their own records have the known errors."], "members": [{"member": "hydroxylated monoclinic HfO₂(-111), with 2.3 terminal OH and 2.3 bridging OH per nm²", "note": "1s of N in Sn(NMe2)4, bonded to 2 C and Sn, and to Hf of the surface; its sort is unchecked against measurements", "r²SCAN": 403.2, "HSE06": 403.31, "PBEsol": 403.33}, {"member": "amorphous HfO₂ with 6.7 OH per nm²", "note": "1s of N in Sn(NMe2)4, bonded to 2 C and Sn, and to Hf of the surface; its sort is unchecked against measurements", "r²SCAN": 403.24, "HSE06": 403.38, "PBEsol": 403.34}], "agreement": {"margin": 0.1, "all methods": {"on_each_member's_sign": {"agree": 2, "disagree": 0}, "on_each_pair's_order": {"agree": 0, "disagree": 0, "too_close_to_tell": 1}}, "HSE06 against r²SCAN": {"on_each_member's_sign": {"agree": 2, "disagree": 0}, "on_each_pair's_order": {"agree": 0, "disagree": 0, "too_close_to_tell": 1}, "mean_difference": 0.125, "mean_absolute_difference_as_percent_of_the_mean_size": 0.0, "mean_absolute_difference_in_changes_between_members_as_percent_of_their_mean_size": null}, "PBEsol against r²SCAN": {"on_each_member's_sign": {"agree": 2, "disagree": 0}, "on_each_pair's_order": {"agree": 0, "disagree": 0, "too_close_to_tell": 1}, "mean_difference": 0.115, "mean_absolute_difference_as_percent_of_the_mean_size": 0.0, "mean_absolute_difference_in_changes_between_members_as_percent_of_their_mean_size": null}}}, {"quantity": "shift from free Sn(NMe2)4's N bonded to 2 C and Sn, in eV", "methods_and_checks": ["Plane-wave PAW DFT in VASP 6.6.1, as the difference of total energies with and without a core hole, corrected on a surface for the hole's periodic images. Each functional takes the same structure, which r²SCAN+rVV10 in our DFT code relaxed, mostly from a learned potential's proposal. Each element's binding energies are tied to one measured line, so the functionals' agreement on their size shows little, and it's their changes between members that test them. The runs have a frozen core, and on our test molecules r²SCAN's 2p shifts of Al, Si, P and S were on average 6 to 7% larger than all-electron PySCF's, by up to 0.6 eV, and some metals' were off by as large a share or more. A small shift whose initial- and final-state parts nearly cancel can be off by a larger one. A member with unlike atoms of an element gives the sort that its note names. Unless the quantity names an element, that atom can be of another element from one member to the next, as the one that binds comes first. Outside metals each face has its own zero, its vacuum level, so a change of binding energy between faces includes that of their potentials, and spectra wouldn't show it as it stands. Members can differ in their site and coverage, and their own records have the known errors."], "members": [{"member": "hydroxylated monoclinic HfO₂(-111), with 2.3 terminal OH and 2.3 bridging OH per nm²", "note": "1s of N in Sn(NMe2)4, bonded to 2 C and Sn, and to Hf of the surface; counted from free Sn(NMe2)4's N bonded to 2 C and Sn; its sort is unchecked against measurements", "r²SCAN": -0.18, "HSE06": -0.14, "PBEsol": -0.21}, {"member": "amorphous HfO₂ with 6.7 OH per nm²", "note": "1s of N in Sn(NMe2)4, bonded to 2 C and Sn, and to Hf of the surface; counted from free Sn(NMe2)4's N bonded to 2 C and Sn; its sort is unchecked against measurements", "r²SCAN": -0.14, "HSE06": -0.06, "PBEsol": -0.21}], "agreement": {"margin": 0.1, "all methods": {"on_each_member's_sign": {"agree": 1, "disagree": 0, "too_close_to_tell": 1}, "on_each_pair's_order": {"agree": 0, "disagree": 0, "too_close_to_tell": 1}}, "HSE06 against r²SCAN": {"on_each_member's_sign": {"agree": 1, "disagree": 0, "too_close_to_tell": 1}, "on_each_pair's_order": {"agree": 0, "disagree": 0, "too_close_to_tell": 1}, "mean_difference": 0.06, "mean_absolute_difference_as_percent_of_the_mean_size": 37.5, "mean_absolute_difference_in_changes_between_members_as_percent_of_their_mean_size": null}, "PBEsol against r²SCAN": {"on_each_member's_sign": {"agree": 2, "disagree": 0}, "on_each_pair's_order": {"agree": 0, "disagree": 0, "too_close_to_tell": 1}, "mean_difference": -0.05, "mean_absolute_difference_as_percent_of_the_mean_size": 31.2, "mean_absolute_difference_in_changes_between_members_as_percent_of_their_mean_size": null}}}, {"quantity": "C 1s binding energy from the clean face's vacuum level, in eV", "methods_and_checks": ["Plane-wave PAW DFT in VASP 6.6.1, as the difference of total energies with and without a core hole, corrected on a surface for the hole's periodic images. Each functional takes the same structure, which r²SCAN+rVV10 in our DFT code relaxed, mostly from a learned potential's proposal. Each element's binding energies are tied to one measured line, so the functionals' agreement on their size shows little, and it's their changes between members that test them. The runs have a frozen core, and on our test molecules r²SCAN's 2p shifts of Al, Si, P and S were on average 6 to 7% larger than all-electron PySCF's, by up to 0.6 eV, and some metals' were off by as large a share or more. A small shift whose initial- and final-state parts nearly cancel can be off by a larger one. A member with unlike atoms of an element gives the sort that its note names. Unless the quantity names an element, that atom can be of another element from one member to the next, as the one that binds comes first. Outside metals each face has its own zero, its vacuum level, so a change of binding energy between faces includes that of their potentials, and spectra wouldn't show it as it stands. Members can differ in their site and coverage, and their own records have the known errors."], "members": [{"member": "hydroxylated monoclinic HfO₂(-111), with 2.3 terminal OH and 2.3 bridging OH per nm²", "note": "1s of C in Sn(NMe2)4, bonded to 3 H and N; its sort is unchecked against measurements", "r²SCAN": 290.4, "HSE06": 290.44, "PBEsol": 290.38}, {"member": "amorphous HfO₂ with 6.7 OH per nm²", "note": "1s of C in Sn(NMe2)4, bonded to 3 H and N; its sort is unchecked against measurements", "r²SCAN": 290.44, "HSE06": 290.52, "PBEsol": 290.39}], "agreement": {"margin": 0.1, "all methods": {"on_each_member's_sign": {"agree": 2, "disagree": 0}, "on_each_pair's_order": {"agree": 0, "disagree": 0, "too_close_to_tell": 1}}, "HSE06 against r²SCAN": {"on_each_member's_sign": {"agree": 2, "disagree": 0}, "on_each_pair's_order": {"agree": 0, "disagree": 0, "too_close_to_tell": 1}, "mean_difference": 0.06, "mean_absolute_difference_as_percent_of_the_mean_size": 0.0, "mean_absolute_difference_in_changes_between_members_as_percent_of_their_mean_size": null}, "PBEsol against r²SCAN": {"on_each_member's_sign": {"agree": 2, "disagree": 0}, "on_each_pair's_order": {"agree": 0, "disagree": 0, "too_close_to_tell": 1}, "mean_difference": -0.035, "mean_absolute_difference_as_percent_of_the_mean_size": 0.0, "mean_absolute_difference_in_changes_between_members_as_percent_of_their_mean_size": null}}}, {"quantity": "shift from free Sn(NMe2)4's C bonded to 3 H and N, in eV", "methods_and_checks": ["Plane-wave PAW DFT in VASP 6.6.1, as the difference of total energies with and without a core hole, corrected on a surface for the hole's periodic images. Each functional takes the same structure, which r²SCAN+rVV10 in our DFT code relaxed, mostly from a learned potential's proposal. Each element's binding energies are tied to one measured line, so the functionals' agreement on their size shows little, and it's their changes between members that test them. The runs have a frozen core, and on our test molecules r²SCAN's 2p shifts of Al, Si, P and S were on average 6 to 7% larger than all-electron PySCF's, by up to 0.6 eV, and some metals' were off by as large a share or more. A small shift whose initial- and final-state parts nearly cancel can be off by a larger one. A member with unlike atoms of an element gives the sort that its note names. Unless the quantity names an element, that atom can be of another element from one member to the next, as the one that binds comes first. Outside metals each face has its own zero, its vacuum level, so a change of binding energy between faces includes that of their potentials, and spectra wouldn't show it as it stands. Members can differ in their site and coverage, and their own records have the known errors."], "members": [{"member": "hydroxylated monoclinic HfO₂(-111), with 2.3 terminal OH and 2.3 bridging OH per nm²", "note": "1s of C in Sn(NMe2)4, bonded to 3 H and N; counted from free Sn(NMe2)4's C bonded to 3 H and N; its sort is unchecked against measurements", "r²SCAN": -0.57, "HSE06": -0.55, "PBEsol": -0.57}, {"member": "amorphous HfO₂ with 6.7 OH per nm²", "note": "1s of C in Sn(NMe2)4, bonded to 3 H and N; counted from free Sn(NMe2)4's C bonded to 3 H and N; its sort is unchecked against measurements", "r²SCAN": -0.52, "HSE06": -0.46, "PBEsol": -0.55}], "agreement": {"margin": 0.1, "all methods": {"on_each_member's_sign": {"agree": 2, "disagree": 0}, "on_each_pair's_order": {"agree": 0, "disagree": 0, "too_close_to_tell": 1}}, "HSE06 against r²SCAN": {"on_each_member's_sign": {"agree": 2, "disagree": 0}, "on_each_pair's_order": {"agree": 0, "disagree": 0, "too_close_to_tell": 1}, "mean_difference": 0.04, "mean_absolute_difference_as_percent_of_the_mean_size": 7.3, "mean_absolute_difference_in_changes_between_members_as_percent_of_their_mean_size": null}, "PBEsol against r²SCAN": {"on_each_member's_sign": {"agree": 2, "disagree": 0}, "on_each_pair's_order": {"agree": 0, "disagree": 0, "too_close_to_tell": 1}, "mean_difference": -0.015, "mean_absolute_difference_as_percent_of_the_mean_size": 2.8, "mean_absolute_difference_in_changes_between_members_as_percent_of_their_mean_size": null}}}, {"quantity": "shift from the substrate's own line, of a surface atom that the species has changed, in eV", "methods_and_checks": ["Plane-wave PAW DFT in VASP 6.6.1, as the difference of total energies with and without a core hole, corrected on a surface for the hole's periodic images. Each functional takes the same structure, which r²SCAN+rVV10 in our DFT code relaxed, mostly from a learned potential's proposal. Each element's binding energies are tied to one measured line, so the functionals' agreement on their size shows little, and it's their changes between members that test them. The runs have a frozen core, and on our test molecules r²SCAN's 2p shifts of Al, Si, P and S were on average 6 to 7% larger than all-electron PySCF's, by up to 0.6 eV, and some metals' were off by as large a share or more. A small shift whose initial- and final-state parts nearly cancel can be off by a larger one. A member with unlike atoms of an element gives the sort that its note names. Unless the quantity names an element, that atom can be of another element from one member to the next, as the one that binds comes first. Outside metals each face has its own zero, its vacuum level, so a change of binding energy between faces includes that of their potentials, and spectra wouldn't show it as it stands. Members can differ in their site and coverage, and their own records have the known errors."], "members": [{"member": "hydroxylated monoclinic HfO₂(-111), with 2.3 terminal OH and 2.3 bridging OH per nm²", "note": "4f7/2 of surface Hf bonded to 6 O, and to N of the species; its sort is unchecked against measurements", "r²SCAN": -0.03, "HSE06": -0.01, "PBEsol": -0.04}, {"member": "amorphous HfO₂ with 6.7 OH per nm²", "note": "4f7/2 of surface Hf bonded to 6 O, and to N of the species; its sort is unchecked against measurements", "r²SCAN": 0.56, "HSE06": 0.63, "PBEsol": 0.48}], "agreement": {"margin": 0.1, "all methods": {"on_each_member's_sign": {"agree": 1, "disagree": 0, "too_close_to_tell": 1}, "on_each_pair's_order": {"agree": 1, "disagree": 0}}, "HSE06 against r²SCAN": {"on_each_member's_sign": {"agree": 1, "disagree": 0, "too_close_to_tell": 1}, "on_each_pair's_order": {"agree": 1, "disagree": 0}, "mean_difference": 0.045, "mean_absolute_difference_as_percent_of_the_mean_size": 15.3, "mean_absolute_difference_in_changes_between_members_as_percent_of_their_mean_size": 8.5}, "PBEsol against r²SCAN": {"on_each_member's_sign": {"agree": 1, "disagree": 0, "too_close_to_tell": 1}, "on_each_pair's_order": {"agree": 1, "disagree": 0}, "mean_difference": -0.045, "mean_absolute_difference_as_percent_of_the_mean_size": 15.3, "mean_absolute_difference_in_changes_between_members_as_percent_of_their_mean_size": 11.9}}}]}